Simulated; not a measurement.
{"formula": "AcCoSbO6", "space_group": "C2", "property": "refractive index and optical absorption", "method": {"name": "r²SCAN+U by independent particles, moved to HSE06's gap, without excitons, local fields, phonons or spin–orbit coupling", "program": "dft", "known_error": "We have no test on magnets, and in our tests on 54 other crystals with direct gaps over 1.2 eV, it missed the refractive index measured below the gap by 3% on average."}, "notes": ["In a magnet one shift for all transitions is crude, and those within an ion's own shell, which colour many such crystals, are missing. If p, d or f levels of Sb form a band edge, spin–orbit coupling mixes them, which can brighten a weak or forbidden transition, though not one that parity forbids, and can shrink the spread between polarisations.", "The onsets share the error of HSE06's gap. In our tests on 44 magnetic insulators of 3d metals, HSE06 missed the measured gap, mostly an edge of absorption, by 0.7 eV on average, and was usually too wide.", "The remaining notes are on the crystal's structure and ground state.", "The crystal's structure is within 0.1 Å of space group P312.", "In our tests on oxides, the gap in r²SCAN with a U missed measured ones by 0.5 eV on average, and was about as often too wide as too narrow.", "r²SCAN+U can choose the wrong magnetic order, or give one to a crystal that really has none.", "With a U, an order of the d orbitals can distort a crystal far more than it really does."], "caution": "The crystal's structure or ground state is in some doubt; see the notes after the results.", "structure": {"cell": {"a": 5.125, "b": 8.825, "c": 5.413, "beta": 90.52}, "sites": [["Co", "2a", 0, 0, 0], ["Ac", "2b", 0, 0.6685, 0.5], ["Sb", "2a", 0, 0.3368, 0], ["O", "4c", 0.118, 0.1628, 0.2017], ["O", "4c", 0.1792, 0.8652, 0.201], ["O", "4c", 0.1996, 0.4828, 0.2036]], "relaxed_in": "r²SCAN+U (U = 2.3 eV on Co)", "starting_structure": "a calculated one from the Alexandria database"}, "values": {"refractive_index_at_long_wavelengths": 2.14, "electronic_permittivity": 4.58, "refractive_index_at_589_nm": 2.25, "refractive_index_at_589_nm_by_polarisation": {"at 24° from c": 2.16, "at 25° from a": 2.28, "along b": 2.3}, "birefringence_at_long_wavelengths": 0.106, "birefringence_at_589_nm": 0.14, "abbe_number": 12, "onset_of_direct_absorption_at_1_per_μm_eV": 3.19, "onset_above_band_gap_eV": 0.06, "onset_of_direct_absorption_at_10_per_μm_eV": 3.54, "direct_absorption_at_589_nm_per_μm": 0, "efficiency_of_an_ideal_solar_cell_0.5_μm_thick_by_direct_absorption_percent": 2.9}, "ground_state": {"method": "r²SCAN+U", "program": "dft", "energy_above_hull_meV_per_atom": 31, "magnetic_order": "antiferromagnetic"}, "notes_on_the_results": {"notes": ["Every transition is moved up by 1.21 eV, which makes the least direct gap 3.13 eV, as in HSE06. That is also its band gap.", "The transition across r²SCAN+U's least direct gap is weak: its Kane energy 2|p|²/m is 0.05 eV, as a mean over polarisations. No transition at that point up to 3.0 eV higher has a mean Kane energy of 1 eV.", "Some polarisation reaches 1 per μm at 3.14 eV, and at 3.27 eV all of them do, a spread of 0.13 eV. The first polarisation lies along a and the last along c, 89° apart.", "Up to 10 eV, the mean ε₂, smoothed by 0.1 eV, has peaks of 5.2 at 4.2 eV, 3.4 at 5.7 eV, 3.4 at 6.3 eV and 3.0 at 9.2 eV.", "Sunlight (AM1.5G) offers 1.2 mA/cm² above the band gap of 3.13 eV, of which a film 500 nm thick on a mirror, with no reflection at its front, absorbs 1.1. With only the radiative loss of a perfect absorber with that gap, a film's efficiency would be 2.9%.", "The remaining notes are on the crystal's structure and ground state.", "The crystal's relaxation began in space group P312 with 9 atoms in the primitive cell, and didn't keep that symmetry."]}, "run_times": {"this_property": ["HSE06 single point with band energies (18 atoms, 36 k-points, bands at 6 k-points, spin-polarised): 1.9 min on 32 vCPUs (Intel Xeon).", "r²SCAN+U single point with independent-particle optics, 2 runs (18 atoms, 180 k-points, spin-polarised): 4.8 min (1 k-point for the optics, 60 empty bands) and 36 min (88 empty bands, k·p interpolation between the k-points) on 16 vCPUs (Intel Xeon).", "Together these used 12 vCPU-hours."]}}